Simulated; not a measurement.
{"formula": "CsAgMoCl6", "space_group": "P312", "property": "electric field gradients and quadrupole couplings", "method": {"name": "r²SCAN+U+rVV10 (U = 2.7 eV on Mo)", "program": "dft", "known_error": "In our tests on 74 crystals, none a known magnet or with a U, 83 quadrupole couplings lay typically 10% from the measured ones, but small ones can be far off, and in four salts with nearly degenerate d orbitals Fe's Mössbauer splittings were mostly 1.6 to 3 times too large."}, "notes": ["The gradients are for atoms at rest. Vzz is the tensor's principal value of largest size. A coupling is the size of eQVzz/h, for the isotope's tabulated quadrupole moment Q (Stone, IAEA, INDC(NDS)-0833, 2021).", "The gradients are those of the magnetic state, whose order, uneven filling of the orbitals or slight distortion can give a site a gradient or an asymmetry that the structure's symmetry forbids. Where it makes a site's atoms differ, the largest is given. An NQR line leaves out the hyperfine field of that order, which would split it.", "The remaining notes are on the crystal's structure and ground state.", "r²SCAN+U+rVV10 can choose the wrong magnetic order, or give one to a crystal that really has none."], "caution": "The crystal's structure or ground state is in some doubt; see the notes after the results.", "structure": {"cell": {"a": 6.689, "c": 7.595}, "sites": [["Cs", "1a", 0, 0, 0], ["Ag", "1d", "1/3", "2/3", 0.5], ["Mo", "1f", "2/3", "1/3", 0.5], ["Cl", "6l", 0.3792, 0.0354, 0.6839]], "relaxed_in": "r²SCAN+U+rVV10 (U = 2.7 eV on Mo)", "starting_structure": "a calculated one from the Alexandria database"}, "values": {"sites": {"Cs": {"Vzz_1e21_V_per_m2": -7.2, "asymmetry": 0.0, "isotope": "133Cs", "quadrupole_coupling_size_MHz": 0.597, "highest_NQR_line_MHz": 0.128}, "Ag": {"Vzz_1e21_V_per_m2": 2.65, "asymmetry": 0.0}, "Mo": {"Vzz_1e21_V_per_m2": 13.9, "asymmetry": 0.0, "isotope": "95Mo", "quadrupole_coupling_size_MHz": 7.4, "highest_NQR_line_MHz": 2.22}, "Cl": {"Vzz_1e21_V_per_m2": 10.9, "asymmetry": 0.67, "Vzz_axis": "towards a neighbouring Mo", "isotope": "35Cl", "quadrupole_coupling_size_MHz": 21.5, "highest_NQR_line_MHz": 11.5}}}, "ground_state": {"method": "r²SCAN+U+rVV10", "program": "dft", "energy_above_hull_meV_per_atom": 92, "magnetic_order": "ferromagnetic", "kind_of_order_is_decided_in_this_method": false}, "notes_on_the_results": {"notes": ["By Löwdin's projections, Cl's p orbital along the axis of Vzz holds 1.68 electrons, and the two across it 1.88 each on average. These counts move charge from anions to cations, so they compare only between sites with like neighbours, and to about 0.03 electron. In our tests an imbalance of under 0.2 electron followed the gradient poorly.", "The remaining notes are on the crystal's structure and ground state.", "The magnetic order is undecided, since the lowest states are too close to rank with confidence.", "The electrons with a U may settle in several states, and this is the lowest that a search found in this cell.", "The gap in r²SCAN+U+rVV10 may be too narrow, but a U on Mo or W can also open a gap in a crystal that is really a metal."]}, "run_times": {"this_property": ["r²SCAN+U+rVV10 single point with electric field gradients (9 atoms, 150 k-points, spin-polarised): 83 s on 4 vCPUs (Intel Xeon).", "r²SCAN+U+rVV10 single point (9 atoms, 150 k-points, spin-polarised): 93 s on 4 vCPUs (Intel Xeon).", "Together these used 12 vCPU-minutes."]}}